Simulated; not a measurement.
{"formula": "AgAlP2Se6", "space_group": "C2", "property": "spin–orbit splittings at the band edges", "method": {"name": "r²SCAN with spin–orbit coupling", "program": "dft", "known_error": "In our tests on 11 semiconductors with no atom heavier than tellurium, r²SCAN's split-off energies were typically 5% under the measured ones (in Carrier and Wei, arXiv:cond-mat/0403409), while its gaps are usually too narrow, and its spin splittings have had only one test against measurement (Sakano et al., arXiv:1205.3005)."}, "notes": ["The bands, and so the gap, were made self-consistent with spin–orbit coupling, with no atom moved.", "Coordinates of k are in the reciprocal axes of the conventional cell.", "The remaining notes are on the crystal's structure and ground state.", "r²SCAN+rVV10 puts Cu's and Ag's filled d levels too high, so such a compound's gap is typically 0.6 to 1.1 eV too narrow, and can close."], "structure": {"cell": {"a": 6.341, "b": 10.994, "c": 7.059, "beta": 106.72}, "sites": [["Ag", "2a", 0, 0, 0], ["Al", "2a", 0, 0.6662, 0], ["P", "4c", 0.0528, 0.3334, 0.1644], ["Se", "4c", 0.2189, 0.5093, 0.2535], ["Se", "4c", 0.225, 0.6756, 0.7502], ["Se", "4c", 0.2465, 0.8146, 0.2508]], "relaxed_in": "r²SCAN+rVV10", "starting_structure": "a calculated one from the Materials Project"}, "values": {"r²SCAN_gap_without_the_coupling_eV": 1.48, "r²SCAN_gap_with_the_coupling_eV": 1.47, "valence_top_at": "near k = (0.03, 0.99, −0.01)", "conduction_bottom_at": "Γ", "valence_spin_splitting_meV": 10, "valence_spin_splitting_coefficient_α_eV_Å": 0.21, "conduction_spin_splitting_meV": 0, "conduction_spin_splitting_coefficient_α_eV_Å": 0.05}, "measured": ["Measured on AgAlP2Se6 (monoclinic): band gap 2.42 eV."], "ground_state": {"method": "r²SCAN+rVV10", "program": "dft", "energy_above_hull_meV_per_atom": 0, "magnetic_order": "none"}, "notes_on_the_results": {"notes": ["Without the coupling, neither edge is a threefold level that lies clear of the other bands, so no split-off energy is given.", "Spins at the valence edge: the band's two branches lie 9.9 meV apart. The edge lies 0.026 Å⁻¹ from the zone-boundary point k = (0, 1, 0), where time reversal makes them meet, and 2.0 meV higher than the band there. Near that point they part by 2αk, with a linear coefficient α of 0.21 eV Å along [2 0 1], 0.09 along [1 0 −3], and next to nothing at right angles to both. The spins point towards the point or away from it, in a radial pattern, one way where k lies roughly along [1 0 −3] and the other way where it lies across that. Their component along any one axis makes up at most 81% of their squared length, with each direction of k weighted by its splitting squared. Rashba's pattern makes up 1% of the spins' squared length, with the same weights.", "Spins at the conduction edge: the band's two branches lie within 1 meV of each other. Near Γ they part by 2αk, with a linear coefficient α of 0.05 eV Å roughly along [1 0 1], under 0.05 along [0 1 0], and next to nothing at right angles to both. The spins mix Rashba's pattern with a radial one. Their component along any one axis makes up at most 89% of their squared length, with each direction of k weighted by its splitting squared. Rashba's pattern makes up 28% of the spins' squared length, with the same weights."]}, "run_times": {"this_property": ["r²SCAN single point, 2 runs (10 atoms): 11 s (45 k-points) and 34 s (180 k-points) on 4 vCPUs (AMD EPYC).", "r²SCAN single point with band energies (10 atoms, 45 k-points, bands at 108 k-points): 12 s on 16 vCPUs (AMD EPYC).", "r²SCAN single point with band energies, 2 runs (10 atoms, 45 k-points): 12 s (bands at 10 k-points) and 15 s (bands at 20 k-points) on 4 vCPUs (AMD EPYC).", "r²SCAN+SOC single point with band energies (10 atoms, 45 k-points, with a search for the band edges over many further k-points): 42 s on 16 vCPUs (AMD EPYC).", "Together these used 19 vCPU-minutes."]}}